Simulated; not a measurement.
{"title": "CH₃(g) + H* → CH₄(g), at a surface Si atom on H-covered Si(111)", "sort": "abstraction by a radical", "process": "epitaxy on Si from the vapour, or its doping, pretreatment or contamination", "equation": "CH₃(g) + H* → CH₄(g)", "surface": "H-covered Si(111): unreconstructed. Each dangling bond bears H. The site is a surface Si atom. In the equation, * marks a group on the surface.", "molecules": ["the methyl radical"], "series": [{"series": "abstraction by a radical, as the reaction changes (crystal: Si; face: (111); cover of the other sites: H; at a surface Si atom)", "what_changes": "the reaction", "here": "CH₃(g) + H* → CH₄(g)"}, {"series": "abstraction by a radical, as the face changes (reaction: CH₃(g) + H* → CH₄(g); crystal: Si; cover of the other sites: H; at a surface Si atom)", "what_changes": "the face", "here": "(111)"}, {"series": "abstraction by a radical, as the crystal changes (reaction: CH₃(g) + H* → CH₄(g); face: (111); cover of the other sites: H)", "what_changes": "the crystal", "here": "Si, at a surface Si atom"}], "method": {"slab": "The slab has 8 atomic layers, and was built at the bulk's r²SCAN+rVV10 lattice constants. Its lowest two layers are held, as is the underside's ending of H. The top's reconstruction and cover were chosen, and weren't tested against others. For this record DFT relaxed all but the 27 held atoms of the slab's 90 (Si₇₂H₁₈), in a periodic cell of 11.53 by 11.53 Å at 120° (1.15 nm²) that is 30 Å high.", "dft": "Plane-wave PAW DFT in our DFT code, with a cutoff of 510 eV (around which the plane waves fade out), a 2×2 mesh of k-points shifted from Γ by 0.5 and 0.5 of a step, Gaussian smearing of 0.02 eV and a dipole correction. Each gas is one molecule in a box, at the same cutoff. Structures were converged on r²SCAN+rVV10's own forces, to 0.03 eV/Å unless a doubt says otherwise, by our optimiser, in which a learned potential only chooses the next point. Each energy is then a single point with a search for lower electronic states, magnetic ones included. The values in HSE06-D3(BJ), rev-vdW-DF2 and RPBE are such single points on r²SCAN+rVV10's structures, and not those methods' own minima or saddles. RPBE has no dispersion term, so can put a state that dispersion binds, as it does a large adsorbed molecule, far too high.", "search": "Paths were searched with the potential PET-MAD (PET-MAD-S 1.6, learned from r²SCAN without spin), with D3(BJ) added. From 1 choice of reacting atoms it relaxed 80 poses with the bonds half made, tried to climb from 3 of them to saddles, and drove the bonds from 10 other starts, and found 10 paths, repeats included. One of the lowest paths was then tried in DFT. Each saddle has a negative curvature in DFT, and was followed down on both sides. A lower path, or another reaction altogether, may exist. Any barrier between the gas and the path's start wasn't searched for in DFT.", "clusters": "A value “on a cluster” is the slab's in HSE06-D3(BJ), plus the named method's less HSE06-D3(BJ)'s on CH13Si4, which is cut from each structure around the reacting atoms, with H on its 9 cut bonds. A gas is its own cluster. Those runs are our DFT code's, all-electron and scalar-relativistic, with the functionals in x2c-TZVPPall with added diffuse functions, and with no counterpoise correction. CCSD(T) is on restricted Hartree–Fock orbitals, with a frozen core and frozen natural orbitals, in x2c-TZVPPall, and MP2 adds the step to x2c-QZVPPall with diffuse functions, without extrapolating. Whatever the cluster leaves out, such as most of a molecule's binding by dispersion, stays the hybrid's. As a test of the cut, the change from r²SCAN+rVV10 to HSE06-D3(BJ) in the reaction energy differs by 0.05 eV between cluster and slab, or 4% of that value.", "zero_point_terms": "They are harmonic, from the vibrations of 9 atoms at and around the reacting bonds, with all the others held. Each is for r²SCAN+rVV10's own states, and needn't suit a method whose value is between others."}, "known_errors": ["This sort of step missed our check against measurements. Against 3 measured activation energies for an H atom to take hydrogen from silicon or diamond, with zero-point terms added and the lowest of our mechanisms for each, r²SCAN+rVV10 was off by 0.15 eV on average (131% of their mean size), and too low in each. Most of that error is diamond's, as silicon has almost no barrier.", "In 94 random steps of this kind, a second search with two to four times the tries found a path more than 0.1 eV lower, or one with no barrier, in 6, where barriers averaged 1.0 eV. Six slower ones hadn't ended, and neither search can find a mechanism that wasn't among its routes.", "On our structures, mostly of non-metals, VASP's single points repeated 133 of r²SCAN+rVV10's barriers to 0.008 eV on average (1% of their mean size), and 159 reaction energies to 0.012 eV (1%). A finer k-mesh moved such values by under 0.01 eV on average (under 1%), and by 0.17 eV at most.", "Energies are electronic ones, extrapolated to no smearing, with no zero-point, thermal or entropy terms and no spin–orbit coupling. They hold for this slab and coverage, and the slab's size wasn't varied for this case."], "reacting_bonds": {"site_and_mechanism": "the radical bonds to the H atom", "bonds_to_form": ["C91–H89"], "bonds_to_break": ["Si5–H89"]}, "outcome": "One saddle was found on the path.", "values": [{"quantity": "barrier", "definition": "The energy of the saddle less that of the path's start.", "eV": {"r²SCAN+rVV10": 0.06, "CCSD(T) on a cluster": 0.16, "HSE06-D3(BJ)": 0.06, "rev-vdW-DF2": -0.01, "RPBE": 0.05, "ωB97M-V on a cluster": 0.15}, "agreement": "The slab's 3 methods with dispersion lie on both sides of zero, and span 0.07 eV.", "zero_point_term_to_add_eV": {"r²SCAN+rVV10": 0.0}}, {"quantity": "saddle's energy from the gas", "definition": "The energy of the saddle less that of the reactants apart. It's negative where the saddle lies below the gas's level.", "eV": {"r²SCAN+rVV10": -0.03, "CCSD(T) on a cluster": 0.06, "HSE06-D3(BJ)": -0.07, "rev-vdW-DF2": -0.12, "RPBE": 0.08, "ωB97M-V on a cluster": 0.05}, "agreement": "The slab's 3 methods with dispersion agree on the sign, and span 0.09 eV.", "zero_point_term_to_add_eV": {"r²SCAN+rVV10": 0.03}}, {"quantity": "reverse barrier", "definition": "The energy of the saddle less that of the path's end.", "eV": {"r²SCAN+rVV10": 1.25, "CCSD(T) on a cluster": 1.4, "HSE06-D3(BJ)": 1.38, "rev-vdW-DF2": 1.29, "RPBE": 1.34, "ωB97M-V on a cluster": 1.39}, "agreement": "The slab's 3 methods with dispersion span 0.13 eV, or 10% of r²SCAN+rVV10's value.", "zero_point_term_to_add_eV": {"r²SCAN+rVV10": -0.18}}, {"quantity": "largest rise", "definition": "Each method's own largest rise from one state to a later one, between the reactants and the products, among the states that it calculated. In r²SCAN+rVV10 it's from the path's end to the products apart.", "eV": {"r²SCAN+rVV10": 0.08, "CCSD(T) on a cluster": 0.16, "HSE06-D3(BJ)": 0.13, "rev-vdW-DF2": 0.1, "RPBE": 0.08, "ωB97M-V on a cluster": 0.15}, "agreement": "The slab's 3 methods with dispersion span 0.05 eV.", "zero_point_term_to_add_eV": {"r²SCAN+rVV10": -0.03}}, {"quantity": "adsorption energy", "definition": "The energy of the path's start less that of the reactants apart. It's negative where the gas binds, before it reacts. Only places near the reacting sites were searched.", "eV": {"r²SCAN+rVV10": -0.08, "CCSD(T) on a cluster": -0.1, "HSE06-D3(BJ)": -0.12, "rev-vdW-DF2": -0.11, "RPBE": 0.03, "ωB97M-V on a cluster": -0.11}, "agreement": "The slab's 3 methods with dispersion agree on the sign, and span 0.04 eV.", "zero_point_term_to_add_eV": {"r²SCAN+rVV10": 0.03}}, {"quantity": "reaction energy", "definition": "The energy of the products apart less that of the reactants apart. It's negative where the step releases energy. The surface after was relaxed from this path's end, and may not be in its lowest form.", "eV": {"r²SCAN+rVV10": -1.19, "CCSD(T) on a cluster": -1.24, "HSE06-D3(BJ)": -1.32, "rev-vdW-DF2": -1.32, "RPBE": -1.31, "ωB97M-V on a cluster": -1.24}, "agreement": "The slab's 3 methods with dispersion agree on the sign, and span 0.13 eV, or 11% of r²SCAN+rVV10's value. RPBE, without dispersion, has the same sign as r²SCAN+rVV10.", "zero_point_term_to_add_eV": {"r²SCAN+rVV10": 0.19}}, {"quantity": "reaction energy before anything leaves", "definition": "The energy of the path's end less that of the reactants apart.", "eV": {"r²SCAN+rVV10": -1.27, "CCSD(T) on a cluster": -1.34, "HSE06-D3(BJ)": -1.45, "rev-vdW-DF2": -1.41, "RPBE": -1.26, "ωB97M-V on a cluster": -1.35}, "agreement": "The slab's 3 methods with dispersion agree on the sign, and span 0.18 eV, or 14% of r²SCAN+rVV10's value. RPBE, without dispersion, has the same sign as r²SCAN+rVV10.", "zero_point_term_to_add_eV": {"r²SCAN+rVV10": 0.22}}, {"quantity": "desorption energy of what leaves", "definition": "The energy of the products apart less that of the path's end. It includes the surface's relaxation afterwards, and no barrier to it was searched for.", "eV": {"r²SCAN+rVV10": 0.08, "CCSD(T) on a cluster": 0.1, "HSE06-D3(BJ)": 0.13, "rev-vdW-DF2": 0.1, "RPBE": -0.05, "ωB97M-V on a cluster": 0.1}, "agreement": "The slab's 3 methods with dispersion agree on the sign, and span 0.05 eV. RPBE, without dispersion, has the opposite sign to r²SCAN+rVV10.", "zero_point_term_to_add_eV": {"r²SCAN+rVV10": -0.03}}], "rate_constants": {"about": "log₁₀ of rates in s⁻¹ over one saddle at one site, by harmonic transition-state theory. Each takes its method's energies, and r²SCAN+rVV10's quantum vibrations of the atoms that the zero-point terms cover, with those under 50 cm⁻¹ raised to that. The spread is that of the methods with dispersion. It isn't the whole error, since tunnelling, other paths, anharmonic motion and the other atoms' entropy are left out. None is given where a barrier is too low for the theory, or from a molecule that the method binds by under 3kT. They haven't been checked against measurements, and aren't rates of growth or etching.", "tables": [{"of": "From the gas over the saddle. It's for a free site and an ideal gas at 1 Torr, and holds while adsorbed molecules mostly desorb again. None is given where they would mostly fill the site.", "rates": [{"celsius": 400, "log10_per_second": {"r²SCAN+rVV10": 3.9, "CCSD(T) on a cluster": 3.2, "HSE06-D3(BJ)": 4.2, "rev-vdW-DF2": 4.6, "RPBE": 3.1, "ωB97M-V on a cluster": 3.4}, "spread_in_decades": 1.4}, {"celsius": 600, "log10_per_second": {"r²SCAN+rVV10": 4.0, "CCSD(T) on a cluster": 3.5, "HSE06-D3(BJ)": 4.3, "rev-vdW-DF2": 4.6, "RPBE": 3.4, "ωB97M-V on a cluster": 3.6}, "spread_in_decades": 1.1}, {"celsius": 800, "log10_per_second": {"r²SCAN+rVV10": 4.2, "CCSD(T) on a cluster": 3.7, "HSE06-D3(BJ)": 4.4, "rev-vdW-DF2": 4.6, "RPBE": 3.7, "ωB97M-V on a cluster": 3.8}, "spread_in_decades": 0.9}, {"celsius": 1000, "log10_per_second": {"r²SCAN+rVV10": 4.3, "CCSD(T) on a cluster": 3.9, "HSE06-D3(BJ)": 4.4, "rev-vdW-DF2": 4.6, "RPBE": 3.9, "ωB97M-V on a cluster": 4.0}, "spread_in_decades": 0.7}]}]}, "notes": ["In the potential, 10 of the 10 paths that were found reached the product with no saddle."], "states": {"about": "All of these are r²SCAN+rVV10's, unless a key names another method. An atom's number is its place in the cell, and a bonded neighbour is any atom within about 1.3 times the sum of the covalent radii, which at a saddle can be a mere contact. Energies count from the surface before the step, with any arriving gas far away. An imaginary wavenumber is from DFT's curvature along a direction that the optimiser's model gave, so its size is a lower limit. Stiff vibrations are the harmonic ones above 1300 cm⁻¹, of the atoms around the reacting bonds alone. Bader's charges are left out where their basins were doubtful, and on a slab with covalent bonds between like atoms, where their signs can mislead. Löwdin's are on another scale, and are too positive by the electrons that their orbitals miss, as their mean shows. Atoms' moments are Hirshfeld's. A slab's gap and edges are those of the whole thin slab at its k-points, surface states and underside included, so they aren't the material's own. Those points omit Γ, so they can overstate even the slab's gap, and serve only to compare states. Where a molecule has no bound empty level, its LUMO is a state of its box. The dipole is the whole cell's, and is positive where its positive end is on top.", "in_order": [{"state": "the surface before the step", "is": "a minimum", "lengths_Å": {"Si5–H89": 1.5}, "stiff_vibrations_per_cm": [2144], "bonded_neighbours_Å": {"Si5": "H89 1.50, Si14 2.35, Si18 2.35, Si17 2.35", "H89": "Si5 1.50"}, "loewdin_charges_e": {"Si5": 0.15, "H89": -0.05, "mean of all atoms": 0.04}, "gap_eV": {"r²SCAN+rVV10": 1.26, "HSE06-D3(BJ)": 1.67}, "band_edges_from_the_vacuum_eV": {"r²SCAN+rVV10": {"highest_filled": -4.99, "lowest_empty": -3.74}, "HSE06-D3(BJ)": {"highest_filled": -5.22, "lowest_empty": -3.54}}, "dipole_e_Å": 0.0}, {"state": "the arriving gas", "is": "a molecule of CH₃", "stiff_vibrations_per_cm": [1402, 1403, 3114, 3293, 3294], "bonded_neighbours_Å": {"C91": "H94 1.08, H93 1.08, H92 1.08"}, "loewdin_charges_e": {"C91": -0.48, "mean of all atoms": 0.04}, "moments_muB": {"molecule": 1.0, "C91": 0.82}, "homo_lumo_gap_eV": {"r²SCAN+rVV10": 3.84, "HSE06-D3(BJ)": 4.4}}, {"state": "the path's start", "is": "a minimum", "energy_eV": -0.08, "lengths_Å": {"C91–H89": 2.81, "Si5–H89": 1.5}, "stiff_vibrations_per_cm": [1398, 1402, 2141, 3111, 3289, 3290], "bonded_neighbours_Å": {"Si5": "H89 1.50, Si18 2.34, Si14 2.35, Si17 2.35", "H89": "Si5 1.50", "C91": "H94 1.08, H93 1.08, H92 1.08"}, "loewdin_charges_e": {"Si5": 0.15, "H89": -0.04, "C91": -0.48, "mean of all atoms": 0.04}, "moments_muB": {"cell": 1.0, "C91": 0.79}, "gap_eV": {"r²SCAN+rVV10": 1.26, "HSE06-D3(BJ)": 1.67}, "dipole_e_Å": 0.0}, {"state": "the saddle", "is": "a saddle", "energy_eV": -0.03, "lengths_Å": {"C91–H89": 1.87, "Si5–H89": 1.55}, "angles_deg": {"Si5–H89–C91": 169}, "imaginary_wavenumber_per_cm": 237, "stiff_vibrations_per_cm": [1401, 1402, 1484, 3103, 3272, 3275], "bonded_neighbours_Å": {"Si5": "H89 1.55, Si18 2.34, Si14 2.34, Si17 2.34", "H89": "Si5 1.55", "C91": "H92 1.08, H93 1.08, H94 1.08"}, "loewdin_charges_e": {"Si5": 0.13, "H89": -0.02, "C91": -0.49, "mean of all atoms": 0.04}, "moments_muB": {"cell": 1.0, "C91": 0.65, "Si5": 0.11}, "gap_eV": {"r²SCAN+rVV10": 1.26, "HSE06-D3(BJ)": 1.67}, "dipole_e_Å": 0.06}, {"state": "the path's end", "is": "a minimum", "energy_eV": -1.27, "lengths_Å": {"C91–H89": 1.09, "Si5–H89": 3.0}, "bonded_neighbours_Å": {"Si5": "Si18 2.32, Si14 2.33, Si17 2.33", "H89": "C91 1.09", "C91": "H94 1.09, H92 1.09, H93 1.09, H89 1.09"}, "loewdin_charges_e": {"Si5": 0.03, "H89": 0.18, "C91": -0.64, "mean of all atoms": 0.04}, "moments_muB": {"cell": 1.0, "Si5": 0.56}, "gap_eV": {"r²SCAN+rVV10": 1.06, "HSE06-D3(BJ)": 1.43}, "dipole_e_Å": 0.0}, {"state": "the surface after the step", "is": "a minimum", "bonded_neighbours_Å": {"Si5": "Si18 2.33, Si14 2.33, Si17 2.33"}, "loewdin_charges_e": {"Si5": 0.03, "mean of all atoms": 0.04}, "moments_muB": {"cell": 1.0, "Si5": 0.59}, "gap_eV": {"r²SCAN+rVV10": 1.03, "HSE06-D3(BJ)": 1.41}, "band_edges_from_the_vacuum_eV": {"r²SCAN+rVV10": {"highest_filled": -5.0, "lowest_empty": -3.97}, "HSE06-D3(BJ)": {"highest_filled": -5.23, "lowest_empty": -3.82}}, "dipole_e_Å": -0.01}, {"state": "the leaving gas", "is": "a molecule of CH₄", "lengths_Å": {"C91–H89": 1.09}, "bonded_neighbours_Å": {"H89": "C91 1.09", "C91": "H92 1.09, H93 1.09, H89 1.09, H94 1.09"}, "loewdin_charges_e": {"H89": 0.21, "C91": -0.65, "mean of all atoms": 0.04}, "homo_lumo_gap_eV": {"r²SCAN+rVV10": 9.74, "HSE06-D3(BJ)": 10.18}}]}, "structures": {"about": "Positions in Å of the reacting groups and the atoms that hold them, with the vacuum along +z. The slab is periodic in its plane, so two bonded atoms may be printed a cell apart. The minima and saddles are r²SCAN+rVV10's.", "the path's start": "Si5 1.93 5.55 17.66; Si14 1.92 3.33 16.90; Si17 0.00 6.65 16.91; Si18 3.85 6.66 16.90; H89 1.93 5.55 19.16; C91 0.26 5.64 21.41; H92 0.04 4.61 21.17; H93 1.19 5.88 21.90; H94 -0.43 6.42 21.15", "the saddle": "Si5 1.92 5.55 17.66; Si14 1.92 3.33 16.90; Si17 0.01 6.65 16.89; Si18 3.84 6.65 16.91; H89 1.86 5.56 19.21; C91 1.44 5.64 21.03; H92 1.05 4.63 21.10; H93 2.45 5.83 21.37; H94 0.75 6.46 20.96", "the path's end": "Si5 1.93 5.55 17.58; Si14 1.93 3.32 16.91; Si17 0.00 6.66 16.91; Si18 3.86 6.66 16.90; H89 0.60 5.55 20.27; C91 0.36 5.56 21.33; H92 -0.08 4.61 21.62; H93 1.27 5.73 21.90; H94 -0.35 6.37 21.53"}, "run_times": ["relaxations with the learned potential PET-MAD and D3(BJ) (90 atoms): 19 s on 8 vCPUs (AMD EPYC).", "search for the step's paths with the learned potential PET-MAD and D3(BJ) (94 atoms): 684 s on 16 vCPUs (AMD EPYC).", "r²SCAN+rVV10 relaxation in our DFT code, with the learned potential PET-MAD choosing the steps, 2 runs (89 to 90 atoms): 34 to 550 s each on 16 vCPUs (AMD EPYC, Intel Xeon).", "r²SCAN+rVV10 single point in our DFT code, with a search for lower electronic states, 5 runs (89 to 94 atoms): 71 to 266 s each on 16 vCPUs (AMD EPYC, Intel Xeon).", "r²SCAN+rVV10 relaxation of a molecule in our DFT code, with the learned potential PET-MAD choosing the steps, 2 runs (4 to 5 atoms): 27 to 38 s each on 8 vCPUs (AMD EPYC, Intel Xeon).", "r²SCAN+rVV10 single point of a molecule in our DFT code, with a search for lower electronic states, 2 runs (4 to 5 atoms): 19 to 28 s each on 8 vCPUs (AMD EPYC, Intel Xeon).", "r²SCAN+rVV10 search for saddles and their ends in our DFT code, with the learned potential PET-MAD choosing the steps (94 atoms): 1,978 s on 16 vCPUs (Intel Xeon).", "rev-vdW-DF2 single point of a molecule in our DFT code, with a search for lower electronic states, 2 runs (4 to 5 atoms): 12 s each on 8 vCPUs (AMD EPYC, AMD EPYC 9755).", "RPBE single point of a molecule in our DFT code, with a search for lower electronic states, 2 runs (4 to 5 atoms): 7 to 8 s each on 8 vCPUs (AMD EPYC, AMD EPYC 9755).", "HSE06-D3(BJ) single point of a molecule in our DFT code, with a search for lower electronic states, 2 runs (4 to 5 atoms): 12 to 15 s each on 8 vCPUs (AMD EPYC, AMD EPYC 9755).", "rev-vdW-DF2 single point in our DFT code, with a search for lower electronic states (90 atoms): 37 s on 16 vCPUs (AMD EPYC).", "RPBE single point in our DFT code, with a search for lower electronic states (90 atoms): 28 s on 16 vCPUs (AMD EPYC).", "HSE06-D3(BJ) single point in our DFT code, with a search for lower electronic states (90 atoms): 21 s on one H200.", "rev-vdW-DF2 single points on 4 structures in our DFT code, with a search for lower electronic states (94 atoms): 455 s on 16 vCPUs (Intel Xeon).", "RPBE single points on 4 structures in our DFT code, with a search for lower electronic states (94 atoms): 345 s on 16 vCPUs (Intel Xeon).", "HSE06-D3(BJ) single points on 4 structures in our DFT code, with a search for lower electronic states (94 atoms): 59 s on one H100.", "r²SCAN+rVV10 force constants by finite differences in our DFT code, 5 runs (89 to 94 atoms): 163 to 2,360 s each on 16 vCPUs (AMD EPYC, Intel Xeon).", "r²SCAN+rVV10 force constants by finite differences in our DFT code, 2 runs (4 to 5 atoms): 78 s each on 8 vCPUs (AMD EPYC, AMD EPYC 9755).", "single points of a molecule or a capped cluster in HSE06-D3(BJ), ωB97M-V, r²SCAN+rVV10, in a triple-zeta basis, in our DFT code, 7 runs (4 to 18 atoms): 3 to 27 s each on 8 vCPUs (AMD EPYC, AMD EPYC 9755, Intel Xeon).", "CCSD(T) of a molecule or a capped cluster in a triple-zeta basis, with MP2 in a quadruple-zeta one, in our DFT code, 7 runs (4 to 18 atoms): 3 to 638 s each on 8 vCPUs (AMD EPYC, AMD EPYC 9755, Intel Xeon)."]}